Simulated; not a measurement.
{"formula": "Bi6VO12", "space_group": "R-3", "property": "surface energy and work function", "of": {"face": "(0 1 -1 2)", "termination": "O, with Bi at 0.75 Å and O at 1.04 Å beneath it as cut"}, "method": {"name": "r²SCAN on a slab", "program": "dft", "known_error": "In our r²SCAN tests, work functions were 0.2 eV too low on average and up to 0.7 (37 faces of 16 crystals), and five elements' mean surface energies within 21% of measurement; compounds' are untested."}, "notes": ["The surface stress is rough: in our test on one face of a metal, it went from 0.8 to 1.9 N/m with the mesh and the thickness.", "The cut isn't flat, but goes round some atoms.", "The cut breaks 17.7 Bi–O (2.18 to 2.61 Å) bonds per nm², for the two new faces together.", "The slab is bare and stoichiometric. A learned potential (PET-OMat) chose its cut and starting positions, from which r²SCAN relaxed it, with its middle held. A reconstruction may have been missed, and no other thickness was tried.", "The values leave out spin–orbit coupling."], "caution": "Some of these results are doubtful; see the notes after them.", "values": {"surface_energy_J_per_m2": 0.46, "work_function_eV": 4.9, "tensile_surface_stress_averaged_over_directions_N_per_m": -0.7, "outer_atoms_move_out_from_slab_middle_A": {"O": -0.12}}, "structure": {"cell": {"a": 10.185, "c": 9.321}, "sites": [["Bi", "18f", 0.0494, 0.2452, 0.6642], ["V", "3a", 0, 0, 0], ["O", "18f", 0.0419, 0.1713, 0.8865], ["O", "18f", 0.0408, 0.2048, 0.3869]], "relaxed_in": "r²SCAN", "starting_structure": "a calculated one from the Alexandria database", "slab": {"atoms": 57, "thickness_A": 12.4, "surface_cell": {"a": 6.65, "b": 10.19, "gamma": 90.0}}}, "ground_state": {"method": "r²SCAN", "program": "dft", "energy_above_hull_meV_per_atom": 103, "magnetic_order": "none"}, "notes_on_the_results": {"notes": ["Relaxed in a learned potential, the crystal itself gains a little by distorting, which may have lowered this surface energy by up to 0.04 J/m².", "Another cut of this face, which the learned potential puts about as low or lower, wasn't calculated to the end or failed a check.", "The remaining notes are on the crystal's structure and ground state.", "By learned potentials' estimate, a mixture with Bi₃VO₇ (from OQMD, space group P-1), which is large and not calculated here, lies about 6 meV per atom below the lowest calculated mixture of competing phases. That is too little for an estimate to count, so the energy above the hull may be too low. The estimate rests on a structure that a learned potential relaxed, and DFT didn't.", "The ground state's Fermi level lies about 0.3 eV below a gap of about 1.5 eV, with 1 hole between them for every 19 atoms."]}, "run_times": {"this_property": ["The learned potential PET-OMat, first guess at the structure, which DFT may not use (19 atoms): 10 s on 4 vCPUs (Intel Xeon).", "The learned potential PET-OMat, screening and relaxations of candidate slabs, 5 runs: from 9 s (at most 112 atoms) to 5.8 min (at most 112 atoms, 12 faces) on 16 vCPUs, summing to 12 min.", "r²SCAN relaxation in a fixed cell, 4 runs (cell with vacuum): from 57 s (76 atoms, 16 k-points, 10 steps) to 7.1 min (114 atoms, 12 k-points, 16 steps) on 16 vCPUs (AMD EPYC), summing to 14 min.", "r²SCAN single point, 7 runs: from 46 s (76 atoms, 36 k-points, cell with vacuum) to 2.6 min (114 atoms, 27 k-points, cell with vacuum) on 16 vCPUs, summing to 11 min.", "Together these used 9.9 vCPU-hours.", "These runs were for 4 cuts of its faces together."]}}